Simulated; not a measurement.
{"formula": "La8CuGa2", "space_group": "C2/m", "property": "plasma frequency and Fermi velocity", "method": {"name": "r²SCAN", "program": "The DFT code and BoltzTraP2 26.3.1", "known_error": "In our tests on 28 metals, its plasma frequencies missed the measured ones by 13% in the median and were mostly too high, most of all in the magnets Fe and FeSn, at 1.7 and 2.6 times the measured."}, "notes": ["BoltzTraP2 interpolated the bands from 1332 irreducible k-points. The sums over the Fermi surface are at 300 K, without spin–orbit coupling. The plasma frequency is Drude's, unscreened. All electrons are taken to have one mean free path λ, which isn't calculated. Correlations that make electrons heavier are left out."], "values": {"plasma_frequency_eV": 2.17, "rms_fermi_velocity_1e5_m_per_s": 2.5, "resistivity_times_mean_free_path_1e-16_ohm_m2": 28.0, "lowest_plasma_frequency_eV": 1.8, "highest_plasma_frequency_eV": 2.33, "resistivity_times_mean_free_path_along_best_axis_1e-16_ohm_m2": 24.3, "resistivity_times_mean_free_path_along_worst_axis_1e-16_ohm_m2": 37.8}, "structure": {"cell": {"a": 19.453, "b": 5.15, "c": 6.898, "beta": 105.33}, "sites": [["La", "4i", 0.0907, 0, 0.4543], ["La", "4i", 0.1581, 0, 0.9717], ["La", "4i", 0.2883, 0, 0.7067], ["La", "4i", 0.4834, 0, 0.2105], ["Cu", "2a", 0, 0, 0], ["Ga", "4i", 0.3207, 0, 0.2744]], "relaxed_in": "r²SCAN", "starting_structure": "a calculated one from the Alexandria database"}, "ground_state": {"method": "r²SCAN", "program": "dft", "energy_above_hull_meV_per_atom": 18, "magnetic_order": "none"}, "notes_on_the_results": {"notes": ["The plasma frequency is 2.33 eV along c, 2.33 along b and 1.80 normal to the bc plane, with a root mean square of 2.17. On their own k-mesh, these sums have 0.87 states per eV and atom at the Fermi level.", "The resistivity times λ is 24.3 × 10⁻¹⁶ Ω m² along b, 25.3 at 3° from c and 37.8 at 3° from the normal to the bc plane, with a harmonic mean of 28.0."]}, "run_times": {"this_property": ["r²SCAN single point with band energies, 7 runs (11 atoms, 144 k-points): from 18 s (bands at 70 k-points) to 91 s (bands at 1,332 k-points) on 16 vCPUs (AMD EPYC), summing to 5.3 min.", "BoltzTraP2, band interpolation and Boltzmann transport, 4 runs (11 atoms): from 3 s (8 bands, 70 irreducible k-points) to 7 s (9 bands, 1,332 irreducible k-points) on 4 vCPUs (AMD EPYC), summing to 16 s.", "Together these used 86 vCPU-minutes."]}}